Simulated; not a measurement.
{"subject": "Diffusion of one W adatom on Mo(110) with W in a quarter of its top layer", "series": ["Adatoms on Mo(110) with W in a quarter of its top layer, in which the adatom changes", "W adatoms on Mo(110), with a solute in a quarter of its top layer, in which the solute changes"], "substrate": "The cell has Mo₆₀W₄ and one adatom, in 10.89 × 10.89 Å at 109°, and is 22.2 Å high. It was cut from the bcc crystal (a = 3.143 Å in r²SCAN+rVV10), with close-packed rows along x, and its lowest 32 atoms are held. The added element's arrangement is a chosen model, p(2×2), and wasn't compared with others, such as mixed, clustered or misfitted ones. The clean slab was relaxed in each semilocal method, also from one random shake, which found nothing lower by over 0.02 eV. No other reconstruction was tried, whatever the real face does.", "method": {"r²SCAN+rVV10": "Plane-wave PAW in the DFT code, with a cutoff of 450 eV (the middle of a smooth one), 3 × 3 k-points centred on Γ, Gaussian smearing of 0.15 eV extrapolated to zero, and a dipole correction. Sites and saddles were run without spin, unless a test of each found a lower magnetic state. Each site and saddle is converged to 0.03 eV/Å on DFT's own forces, and each saddle's DFT curvature along its path is negative or nearly zero, unless a doubt says otherwise. Forces had an SCF tolerance of 1e-6 eV an atom, which is looser than the default. Each energy had the default, and the program's search for lower electronic states.", "PBEsol": "Converged in the same way at its own lattice constant (-0.4%), with a cutoff of 420 eV. Its points began at r²SCAN+rVV10's, and it had no search of its own for other sites or paths.", "RPBE": "Converged in the same way at its own lattice constant (+1.0%), with a cutoff of 420 eV. Its points began at r²SCAN+rVV10's, and it had no search of its own for other sites or paths.", "search": "The learned potential PET-MAD-S v1.6.0 and then PET-OMat-S v1.0.0, corrected to this case's 20 r²SCAN+rVV10 points, proposed the structures. From 14 unlike places it found 2 sites and traced 4 paths between sites, and 6 exchanges with one surface atom, of which DFT followed the lowest if it came within about 0.6 eV of the hops. Every energy here is DFT's, but which sites a saddle joins, and the stability of each point in other directions, rest on that corrected potential. An exchange that DFT didn't follow can still end far below the adatom's lowest site.", "left_out": "The energies have no zero-point or thermal part, and no spin–orbit coupling. The cell is neutral, and the surface has no defects but those named."}, "known_errors": ["No measurement on a strained, capped, alloyed or partly covered metal was compared. Against 87 measured barriers on flat faces, mostly of metals, r²SCAN+rVV10's median error is 26% (0.08 eV), more often too high than too low, which misses our mark of 20%. Between cases that share an adatom or a substrate and differ by over 0.1 eV, it has the right order in 169 of 186 pairs, with a mean error of 47% of the mean difference. The measurements have errors too, and those of different laboratories sometimes differ severalfold. On the 67 that all three have, the median errors are 25% in r²SCAN+rVV10, 26% in PBEsol and 19% in RPBE.", "Against 26 measured adsorption energies of metal atoms, nearly all on metals, r²SCAN+rVV10's median error is 26% (0.53 eV; always guessing the measured median gives 15%), and it binds too strongly in 21. That misses our mark of 10%.", "A harder search from other starts, begun on another potential, was made for 24 random cases of this sort. It changed none of 31 barriers by over 0.03 eV, and 2 more had a value in only one of the searches. Rearranged structures are only met by chance, and it met one over 0.1 eV below the usual search's lowest in 1 of those cases. In one its lowest site was 1.6 eV (20%) higher.", "In 15 random cases on flat metals, two more layers with a finer k-mesh and more vacuum changed barriers by a mean of 0.01 eV (2% of their mean size) and at most 0.03 eV, and adsorption energies by a mean of 0.04 eV (1% or less of their mean size) and at most 0.14 eV. In 1 case the larger cell gave no barrier. In one more the two cells' lowest sites were unlike structures, 2.8 eV apart.", "In 11 random cases on flat metals, a wider cell changed barriers by a mean of 0.01 eV (3% of their mean size) and at most 0.07 eV, and adsorption energies by a mean of 0.04 eV (1% of their mean size) and at most 0.11 eV. In one more the two cells' lowest sites were unlike structures, 1.1 eV apart."], "meanings": "An adsorption energy is from the clean slab and the free atom, and is negative where the atom binds. A barrier for hopping is the highest saddle on the lowest route that was found from the adatom's lowest site to a copy of it, less that site's energy. A structure counts as rearranged, and not as a site, if an atom of the slab has left its place, or if the adatom lies over 2 Å below where it would touch the slab from above (by covalent radii).", "energies_eV": {"barrier for hopping, in the easiest direction": {"r²SCAN+rVV10": 0.79, "PBEsol": 0.794, "RPBE": 0.752}, "adsorption energy": {"r²SCAN+rVV10": -6.581, "PBEsol": -7.378, "RPBE": -6.145}}, "agreement_between_methods": ["The barrier for hopping spans 0.042 eV among these 3 methods, or 5% of their mean size.", "The adsorption energy spans 1.233 eV among these 3 methods, or 18% of their mean size.", "They agree on the sign of each energy that more than one of them gives."], "rates_per_second": {"about": "At 25, 100, 250 and 400 °C, for crossing one copy of that saddle from the site that its barrier counts from, by transition-state theory with no tunnelling or recrossing. Every method takes r²SCAN+rVV10's prefactors, which treat the adatom alone, on a held slab, as a quantum harmonic oscillator. The prefactors haven't been checked against measurements, and an error of 0.1 eV in a barrier changes a rate 49-fold at 25 °C and 5.6-fold at 400 °C.", "hopping, in the easiest direction": {"prefactor": "1.5e12, 1.5e12, 1.5e12, 1.5e12 (from vibrations of 1.4, 3.4 and 5.6 THz at the site, and 3.3 and 5.7 THz across the saddle)", "r²SCAN+rVV10": "6.4e-2, 3.1e1, 3.6e4, 1.8e6", "PBEsol": "5.5e-2, 2.7e1, 3.3e4, 1.6e6", "RPBE": "2.8e-1, 1.0e2, 8.3e4, 3.4e6", "fastest_over_slowest": "5.1, 3.7, 2.5, 2.1"}}, "routes_in_r²SCAN+rVV10": {"barrier for hopping, in the easiest direction": "Routes of this height span the whole plane. On the corrected potential one of them has 2 moves, of 2.7 and 2.8 Å, and advances by (-1.8, 5.1) Å."}, "sites_and_saddles_in_r²SCAN+rVV10": {"lowest site": {"place": "a long bridge (the lattice's own site)", "nearest_neighbours_A": "1 Mo at 2.41, 1 W at 2.44, 2 Mo at 2.75", "height_over_the_clean_slab's_outermost_atom_A": 1.81, "most_displaced_atom_of_the_slab": "Mo, by 0.13 Å", "adatom's_Bader_charge_e": -0.21, "adatom's_Hirshfeld_moment_muB": 0.0, "change_in_the_work_function_eV": -0.45, "atoms_around_the_adatom_A": "W 0.00 0.00 0.00; Mo -0.92 -1.30 -1.81; W 0.94 1.33 -1.82; Mo 1.79 -1.24 -1.69; Mo -1.77 1.27 -1.69; Mo 0.01 0.02 -3.99"}, "saddle of the hop": {"energy_over_the_lowest_site_eV": 0.79, "place": "a short bridge", "nearest_neighbours_A": "1 Mo at 2.35, 1 W at 2.39", "height_over_the_clean_slab's_outermost_atom_A": 1.84, "most_displaced_atom_of_the_slab": "Mo, by 0.12 Å", "adatom's_Bader_charge_e": -0.19, "adatom's_Hirshfeld_moment_muB": 0.0, "change_in_the_work_function_eV": -0.41, "adatom's_rough_share_of_the_motion_along_the_path": 0.94, "atoms_around_the_adatom_A": "W 0.00 0.00 0.00; Mo 0.46 -1.35 -1.86; W -0.48 1.41 -1.87; Mo -2.22 -1.21 -1.75; Mo 2.20 1.25 -1.75; Mo 3.17 -1.29 -1.80; Mo -3.19 1.32 -1.80"}, "other site 1": {"energy_over_the_lowest_site_eV": 0.042, "place": "a long bridge (the lattice's own site)", "nearest_neighbours_A": "2 Mo at 2.42, 1 W at 2.70, 1 Mo at 2.80", "height_over_the_clean_slab's_outermost_atom_A": 1.8, "most_displaced_atom_of_the_slab": "Mo, by 0.14 Å", "adatom's_Bader_charge_e": -0.2, "adatom's_Hirshfeld_moment_muB": 0.0, "change_in_the_work_function_eV": -0.45, "atoms_around_the_adatom_A": "W 0.00 0.00 0.00; Mo 0.99 1.27 -1.80; Mo -0.87 -1.36 -1.80; W -1.71 1.21 -1.70; Mo 1.83 -1.29 -1.68; Mo 0.06 -0.04 -3.98"}}, "clean_surface": {"work_function_eV": {"r²SCAN+rVV10": 4.82, "PBEsol": 4.77, "RPBE": 4.5}, "top_layer's_d_band_centre_from_the_Fermi_level_eV": {"r²SCAN+rVV10": {"Mo": -0.21, "W": -0.05}}}, "free_atom": {"moment_muB": {"r²SCAN+rVV10": 6.0, "PBEsol": 6.0, "RPBE": 6.0}, "note": "Each is that method's lowest state, while the real atom has 4 unpaired electrons (by ASE's table)."}, "run_times": ["r²SCAN+rVV10 relaxation of a bulk metal in the DFT code (1 atoms): 9 s on 8 vCPUs (AMD EPYC).", "r²SCAN+rVV10 relaxation of a clean slab (64 atoms): 380 s on 16 vCPUs (AMD EPYC).", "search for sites and paths on the learned potential PET-MAD-S v1.6.0 (65 atoms): 333 s on 8 vCPUs (Intel Xeon).", "r²SCAN+rVV10 single points that steer the search in the DFT code, 5 runs (65 atoms): 112 to 424 s each on 16 vCPUs (AMD EPYC, AMD EPYC 9755, Intel Xeon, Intel Xeon 6975P-C).", "search for sites and paths on the learned potential PET-OMat-S v1.0.0, corrected to the DFT points so far, 4 runs (65 atoms): 89 to 369 s each on 8 vCPUs (AMD EPYC).", "r²SCAN+rVV10 points that settle a minimum, and its search for lower states, in the DFT code, 2 runs (65 atoms): 694 to 926 s each on 16 vCPUs (AMD EPYC 9755, Intel Xeon 6975P-C).", "r²SCAN+rVV10 points that settle a saddle, and its search for lower states, in the DFT code, 2 runs (65 atoms): 533 to 1,044 s each on 16 vCPUs (AMD EPYC, AMD EPYC 9755).", "r²SCAN+rVV10 single point of a clean slab, with the search for lower states, in the DFT code (64 atoms): 624 s on 16 vCPUs (AMD EPYC).", "r²SCAN+rVV10 states of a free atom in the DFT code (1 atoms): 31 s on 8 vCPUs (AMD EPYC).", "r²SCAN+rVV10 single points for the adatom's vibrations in the DFT code, 2 runs (65 atoms): 296 to 300 s each on 16 vCPUs (AMD EPYC).", "PBEsol relaxation of a bulk metal in the DFT code (1 atoms): 7 s on 8 vCPUs (AMD EPYC).", "PBEsol relaxation of a clean slab, 2 runs (64 atoms): 27 to 300 s each on 16 vCPUs (AMD EPYC).", "PBEsol single point of a clean slab, with the search for lower states, in the DFT code (64 atoms): 239 s on 16 vCPUs (AMD EPYC).", "PBEsol states of a free atom in the DFT code (1 atoms): 13 s on 8 vCPUs (AMD EPYC).", "PBEsol points that settle a minimum, and its search for lower states, in the DFT code, 2 runs (65 atoms): 279 to 526 s each on 16 vCPUs (AMD EPYC, Intel Xeon).", "PBEsol points that settle a saddle, and its search for lower states, in the DFT code, 2 runs (65 atoms): 417 to 1,136 s each on 16 vCPUs (AMD EPYC, Intel Xeon).", "RPBE relaxation of a bulk metal in the DFT code (1 atoms): 7 s on 8 vCPUs (AMD EPYC).", "RPBE relaxation of a clean slab, 2 runs (64 atoms): 34 to 243 s each on 16 vCPUs (AMD EPYC).", "RPBE single point of a clean slab, with the search for lower states, in the DFT code (64 atoms): 344 s on 16 vCPUs (AMD EPYC).", "RPBE states of a free atom in the DFT code (1 atoms): 13 s on 8 vCPUs (AMD EPYC).", "RPBE points that settle a minimum, and its search for lower states, in the DFT code, 2 runs (65 atoms): 258 to 291 s each on 16 vCPUs (AMD EPYC).", "RPBE points that settle a saddle, and its search for lower states, in the DFT code, 2 runs (65 atoms): 366 to 1,897 s each on 16 vCPUs (Intel Xeon)."]}